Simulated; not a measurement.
{"formula": "Hf2GeAs", "space_group": "P4/mmm", "property": "optical response and colour of a metal", "method": {"name": "r²SCAN", "program": "dft", "known_error": "In our tests on 21 metals, its reflectance near 633 nm missed the measured one by 4 percentage points in the median, but by 19 to 28 in copper, TiN and AuAl₂, and in an earlier test by 38 in VN."}, "notes": ["The spectrum is that of independent particles, without local fields or spin–orbit coupling. The free electrons' damping isn't calculated, but taken as 0.1 eV. The transitions between bands are smeared by 0.1 eV, and their lifetimes, which would smooth peaks and dips, are left out.", "A reflectance is a flat surface's at normal incidence, and the colour is that of its mirror reflection in daylight. They and ε are means over polarisations. The film is free-standing and has that mean ε, and the sunlight is AM1.5G. The sphere is far smaller than the wavelength, and a value for a range is a mean over photon energy.", "The lowest plasmon is taken as the first energy at which ε₁ rises through zero with an ε₂ under 2, or under 5 if that zero is sharp. The strongest peak of energy loss can lie far higher. Over 8 eV ε₁ often grazes zero, so the plasmon can be many eV wide, and another zero could have counted. Its energy hasn't been tested against measurement."], "structure": {"cell": {"a": 3.825, "c": 5.403}, "sites": [["Hf", "1a", 0, 0, 0], ["Hf", "1d", 0.5, 0.5, 0.5], ["Ge", "1b", 0, 0, 0.5], ["As", "1c", 0.5, 0.5, 0]], "relaxed_in": "r²SCAN", "starting_structure": "a calculated one from the Alexandria database"}, "values": {"unscreened_plasma_energy_of_free_electrons_eV": 5.19, "least_unscreened_plasma_energy_over_polarisations_eV": 5.09, "polarisation_of_plasmon_and_onset": "none, as they are those of the mean ε", "lowest_plasmon_eV": 19.14, "interband_onset_eV": null, "reflectance_percent": {"450 nm": 45, "550 nm": 44, "633 nm": 42, "650 nm": 42}, "permittivity_at_633_nm": {"ε1": 8.7, "ε2": 14}, "interband_ε2": {"0.5 eV": 13, "0.75 eV": 13, "1 eV": 8.4, "1.25 eV": 7.1, "1.5 eV": 9.4, "2 eV": 13, "3 eV": 16, "5 eV": 13}, "colour_CIELAB": {"L*": 72, "a*": -2, "b*": -2, "C*": 3}, "sunlight_absorbed_by_an_opaque_piece_percent": 50, "daylight_through_a_10_nm_film_percent": 28, "width_of_hyperbolic_range_eV": 0.0, "absorption_of_a_small_sphere_in_water_um2_per_um3": {"400 to 700 nm": 12, "700 to 1350 nm": 9.3}, "mean_interband_ε2_from_800_to_2500_nm": 9.8}, "ground_state": {"method": "r²SCAN", "program": "dft", "energy_above_hull_meV_per_atom": 23, "magnetic_order": "none"}, "notes_on_the_results": {"notes": ["The free electrons' plasma energy is 5.19 eV (5.1 across c and 5.4 along c). The mean ε₁ first rises through zero at 1.27 eV, but with an ε₂ of 8.5 that is too damped to count as a plasmon. The lowest zero that is sharp, or has little loss, is the plasmon at 19.14 eV.", "Up to 8 eV, the mean ε₂ of the transitions between bands has a local peak of 16 at 2.4 eV. It is already over 1 at 0.3 eV, the lowest energy that is looked at, so no onset is given. A clear window, in which it stays under 1 just above the plasmon, is looked for only where the plasmon lies under 5 eV.", "Between 0.5 and 5 eV, a small sphere of it in water absorbs with its most prominent peak at 1.21 eV, where its cross-section for each volume is 15 μm² per μm³ and ε is −2.4 + 7.9i. By 5 eV that cross-section has risen further, to 39. The sphere's plasmon needs ε₁ near −3.5 and a small ε₂.", "From 4.97 eV to 5.05 eV, ε₁ is negative for one polarisation and positive for another. But to count as hyperbolic it has to be larger in size than ε₂ in both, and no such range is 0.05 eV wide. Within that stretch it comes nearest at 5.00 eV, where ε is 0.45 + 13i across c and −0.38 + 12i along c."]}, "run_times": {"this_property": ["r²SCAN single point with independent-particle optics (4 atoms, 720 k-points, 180-point k-mesh for the optics, 76 bands, k·p interpolation between the k-points): 28 s on 4 vCPUs (Intel Xeon)."]}}